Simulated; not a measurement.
{"formula": "ScFeB2", "space_group": "Pnma", "property": "Bader charges", "method": {"name": "r²SCAN, with Bader's analysis of the density", "program": "our DFT code", "known_error": "In our tests on over 100 crystals, our DFT code's and VASP's mean charges of an element differed by 0.01 e in the median, and by about 0.3 e at most, in perchlorates, where our DFT code's match a calculation with all the electrons."}, "notes": ["A Bader charge is not an oxidation state: in a salt it's usually smaller, and in an alloy it also counts how the atoms share the space.", "Our own script averages the atoms' charges, and gives any maximum of the density on a bond between two like atoms of a non-metal or metalloid to those atoms.", "Electrons between the atoms, as in an electride, count as an atom's unless the density has a maximum there.", "The remaining notes are on the crystal's structure and ground state.", "r²SCAN puts the magnetic metals Cr, Fe and Co too low in energy beside many of their compounds, so one that has been made can seem unstable, most of all where that element is among its competing phases.", "r²SCAN can give a metal moments that are too large, or that the real one lacks, and can choose the wrong order."], "values": {"mean_charges_e": {"Sc": 1.57, "Fe": 0.02, "B": -0.8}, "mean_basin_volumes_Å3": {"Sc": 9.7, "Fe": 11.9, "B": 9.6}}, "structure": {"cell": {"a": 5.519, "b": 5.003, "c": 5.898}, "sites": [["Sc", "4c", 0.0068, 0.25, 0.1622], ["Fe", "4c", 0.1803, 0.25, 0.6815], ["B", "8d", 0.1371, 0.5785, 0.4608]], "relaxed_in": "r²SCAN", "starting_structure": "a calculated one from the Alexandria database"}, "ground_state": {"method": "r²SCAN", "program": "our DFT code", "energy_above_hull_meV_per_atom": 89, "magnetic_order": "ferromagnetic"}, "run_times": {"this_property": ["Our DFT code, r²SCAN single point with Bader charges (16 atoms, 504 k-points, spin-polarised): 63 s on 16 vCPUs (Intel Xeon)."]}}